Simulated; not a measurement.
{"material": "amorphous Si₆₉Al₃₁ oxynitride with 7% N", "family": "silicate glasses and oxynitrides", "design": {"base": "Si", "second": "Al", "second_percent": 31, "third": null, "third_percent": 0, "fourth": null, "fourth_percent": 0, "nitrogen": 7}, "nominal_atomic_percent": {"Al": 11.14, "N": 4.48, "O": 59.58, "Si": 24.8}, "method": "One cell of this glass, which learned potentials quenched from the melt and DFT then relaxed. One cell's values scatter about the glass's. Springs kept the hot anions from pairing. So fast a quench leaves more disorder than a real glass has, and the composition may really crystallise or unmix. VASP then calculated the cells in r²SCAN+rVV10 at one k-point, without spin. A cell counts as relaxed if no force is over 0.15 eV/Å. A learned potential proposes how the ions follow a strain or a field, and directions in which it slides are pinned. That can leave one cell's modulus a fifth too high. The moduli are Voigt's averages, an upper bound. Neighbours are counted within 1.32 times the cation's usual distance to its three nearest anions, and their means are over the cations. The mean bond length averages each kind of bond's median. The formation energy is from the elements' crystals and molecules, whose runs had their own cutoff and k-meshes, with no correction. The electrons' responses are plain r²SCAN's. The spectrum is of independent electrons on a finer mesh, with the empty bands raised by HSE06's shift. Tauc's line is fitted where α is 30,000 to 200,000 per cm, and no gap is given where it ends well below the cells' lowest transitions. The index is at 633 nm, from ε∞ in a finite field, with that spectrum's dispersion.", "check_against_measurements": {"summary": "Against measurements on dense films and bulk glasses of oxides and oxynitrides, this method's mean error, and its root-mean-square error in a change, were: density 1% low and 5% (45 cases); Young's modulus 18% low and 21% (29 cases); index 1% high and 3% (34 cases); dielectric constant κ 3% low and 37% (76 cases); Tauc gap 13% low and 23% (31 cases, and 1 with no value). Over amorphous materials of all sorts, they were 1% high and 2% for 50 bond lengths, and 1% high and 13% for 53 coordination numbers. No formation energy or thermal conductivity was compared.", "properties": {"density": {"bar": "met", "least_change_taken_as_resolved": "12%"}, "Young's modulus": {"bar": "missed, with an error in a change of 21% (23% among films), against a bar of 11% and 64% for predicting no change", "least_change_taken_as_resolved": "26%"}, "refractive index": {"bar": "missed, with an error in a change of 4.1% among films, against a bar of 3.5% and 19% for predicting no change", "least_change_taken_as_resolved": "7%"}, "dielectric constant κ": {"bar": "missed, with an error in a change of 37% (45% among films), against a bar of 15% and 90% for predicting no change", "least_change_taken_as_resolved": "57%"}, "Tauc gap": {"bar": "missed, with an error in a change of 23%, against a bar of 9% and 39% for predicting no change", "least_change_taken_as_resolved": "26%"}, "mean bond length": {"bar": "missed, with an error in a change of 2.7% among films, against a bar of 2% and 22% for predicting no change", "least_change_taken_as_resolved": "4%"}, "mean coordination number": {"bar": "missed, with an error in a change of 13% (15% among films), against a bar of 10% and 69% for predicting no change", "least_change_taken_as_resolved": "17%"}}}, "atoms_in_the_cell": {"Al": 11, "N": 5, "O": 59, "Si": 25}, "density_g_per_cm3": 2.505, "youngs_modulus_gpa": 96.493, "mean_coordination": 4.028, "mean_bond_length_angstrom": 1.682, "formation_energy_ev_per_atom": -2.813, "static_dielectric_constant": 5.521, "refractive_index": 1.56, "tauc_gap_ev": 6.377, "bulk_modulus_gpa": 59.056, "shear_modulus_gpa": 39.299, "electronic_dielectric_constant": 2.403, "hse06_gap_between_levels_at_gamma_ev": 5.339, "failures": [], "structure_from_the_learned_potential": {"cubic_cell_side_angstrom": 11.025, "positions_angstrom": {"Al": [[4.07, 2.799, 2.667], [8.849, 4.561, 10.401], [8.353, 9.285, 9.302], [10.58, 4.2, 8.052], [3.713, 7.956, 4.164], [8.217, 6.873, 4.009], [1.053, 9.363, 3.042], [5.924, 8.105, 9.691], [3.876, 3.343, 5.491], [1.572, 10.195, 8.479], [1.31, 2.948, 6.407]], "N": [[4.766, 7.59, 2.596], [5.825, 2.856, 2.175], [3.19, 10.678, 7.708], [2.751, 6.436, 4.438], [1.572, 4.201, 10.527]], "O": [[8.217, 8.446, 4.72], [5.65, 5.955, 8.573], [3.315, 6.42, 7.187], [2.819, 9.004, 2.861], [8.821, 10.325, 2.976], [10.208, 5.332, 0.109], [2.903, 2.641, 1.409], [3.239, 8.575, 0.204], [9.891, 10.682, 5.311], [9.438, 3.274, 9.071], [0.543, 1.725, 5.53], [6.09, 7.459, 0.263], [7.398, 1.67, 9.297], [3.49, 4.227, 8.6], [5.107, 1.734, 8.14], [0.307, 3.039, 1.609], [1.133, 10.244, 10.101], [0.685, 6.389, 6.102], [2.02, 5.112, 1.908], [9.626, 9.513, 10.429], [3.205, 3.871, 3.808], [6.767, 9.679, 10.182], [1.168, 7.074, 10.595], [5.267, 0.716, 10.539], [7.504, 3.242, 7.196], [10.655, 8.577, 3.784], [9.379, 5.84, 4.671], [10.586, 4.086, 6.306], [9.286, 1.345, 7.34], [2.789, 1.842, 9.227], [7.163, 1.126, 3.812], [3.816, 8.667, 5.839], [7.758, 4.021, 0.55], [3.566, 6.551, 9.77], [7.271, 6.575, 2.639], [7.068, 3.697, 4.637], [0.657, 4.758, 4.036], [4.986, 9.988, 1.343], [0.466, 9.51, 1.443], [4.813, 2.206, 4.36], [8.993, 1.891, 2.186], [2.344, 8.5, 8.524], [7.243, 0.247, 1.2], [0.109, 0.877, 3.103], [0.25, 10.579, 7.463], [8.217, 5.392, 9.022], [3.036, 2.126, 6.556], [5.563, 3.272, 10.435], [7.44, 7.758, 8.702], [4.923, 8.616, 8.368], [5.444, 5.223, 1.245], [1.015, 3.167, 8.137], [7.274, 5.752, 6.557], [10.585, 0.736, 0.488], [5.145, 4.227, 6.275], [0.136, 5.642, 8.724], [8.701, 9.883, 7.71], [2.347, 4.36, 6.061], [1.431, 10.331, 4.503]], "Si": [[1.712, 3.692, 1.118], [8.37, 2.338, 8.208], [10.935, 10.189, 0.108], [5.934, 6.719, 1.705], [0.51, 5.619, 10.29], [0.378, 0.462, 4.634], [6.337, 2.517, 3.751], [6.072, 10.626, 0.336], [10.547, 1.654, 1.802], [3.962, 8.757, 1.654], [2.16, 5.14, 3.515], [8.035, 0.632, 2.535], [7.213, 6.216, 8.146], [9.367, 9.418, 4.192], [2.255, 3.371, 9.227], [6.74, 4.218, 6.155], [9.774, 10.846, 7.06], [5.802, 1.903, 9.602], [10.762, 5.343, 5.24], [3.736, 9.093, 7.414], [3.57, 1.258, 7.872], [2.517, 7.752, 10.041], [6.201, 3.842, 0.839], [4.042, 5.728, 8.472], [2.278, 6.018, 6.015]]}}, "structure_relaxed_by_dft": {"cubic_cell_side_angstrom": 11.01, "positions_angstrom": {"Al": [[4.057, 2.781, 2.673], [8.837, 4.553, 10.395], [8.345, 9.264, 9.29], [10.566, 4.198, 8.052], [3.72, 7.947, 4.152], [8.206, 6.876, 4.004], [1.052, 9.336, 3.049], [5.922, 8.092, 9.68], [3.86, 3.346, 5.482], [1.58, 10.183, 8.472], [1.297, 2.959, 6.396]], "N": [[4.76, 7.578, 2.597], [5.811, 2.829, 2.168], [3.19, 10.659, 7.683], [2.748, 6.435, 4.424], [1.576, 4.198, 10.507]], "O": [[8.199, 8.437, 4.741], [5.647, 5.944, 8.563], [3.313, 6.416, 7.174], [2.814, 8.994, 2.856], [8.809, 10.301, 2.978], [10.197, 5.331, 0.102], [2.904, 2.632, 1.407], [3.249, 8.565, 0.199], [9.883, 10.667, 5.308], [9.425, 3.269, 9.067], [0.537, 1.736, 5.518], [6.077, 7.436, 0.258], [7.383, 1.663, 9.282], [3.49, 4.211, 8.58], [5.097, 1.737, 8.114], [0.308, 3.037, 1.602], [1.152, 10.206, 10.101], [0.681, 6.399, 6.093], [2.016, 5.112, 1.895], [9.622, 9.483, 10.412], [3.191, 3.865, 3.801], [6.769, 9.66, 10.173], [1.166, 7.08, 10.588], [5.25, 0.701, 10.509], [7.485, 3.254, 7.192], [10.641, 8.553, 3.797], [9.35, 5.843, 4.689], [10.575, 4.09, 6.304], [9.264, 1.356, 7.311], [2.779, 1.823, 9.208], [7.148, 1.111, 3.818], [3.839, 8.648, 5.823], [7.736, 4.015, 0.546], [3.554, 6.537, 9.751], [7.267, 6.568, 2.635], [7.061, 3.69, 4.626], [0.649, 4.768, 4.026], [4.989, 9.973, 1.348], [0.452, 9.478, 1.457], [4.799, 2.208, 4.359], [8.984, 1.886, 2.198], [2.346, 8.489, 8.502], [7.24, 0.254, 1.195], [0.126, 0.872, 3.093], [0.26, 10.598, 7.464], [8.215, 5.379, 9.006], [3.017, 2.128, 6.54], [5.537, 3.265, 10.418], [7.438, 7.748, 8.692], [4.921, 8.598, 8.362], [5.421, 5.21, 1.258], [1.009, 3.163, 8.124], [7.261, 5.759, 6.539], [10.574, 0.726, 0.487], [5.13, 4.238, 6.259], [0.161, 5.643, 8.703], [8.691, 9.87, 7.701], [2.34, 4.361, 6.047], [1.429, 10.31, 4.508]], "Si": [[1.714, 3.686, 1.111], [8.354, 2.341, 8.195], [10.926, 10.16, 0.116], [5.923, 6.705, 1.707], [0.518, 5.62, 10.277], [0.38, 0.466, 4.629], [6.327, 2.507, 3.744], [6.068, 10.614, 0.335], [10.536, 1.652, 1.799], [3.962, 8.743, 1.654], [2.154, 5.144, 3.501], [8.024, 0.626, 2.539], [7.209, 6.208, 8.134], [9.354, 9.403, 4.201], [2.254, 3.36, 9.21], [6.727, 4.222, 6.138], [9.764, 10.841, 7.055], [5.785, 1.9, 9.582], [10.74, 5.345, 5.236], [3.74, 9.078, 7.398], [3.562, 1.254, 7.847], [2.517, 7.749, 10.024], [6.179, 3.829, 0.842], [4.039, 5.715, 8.456], [2.273, 6.02, 6.001]]}}, "run_times": ["melt and quench on the learned potential PET-MAD-S 1.6 (with VASP's single points, to correct its pressure), 6 runs (95 to 103 atoms): 4,085 to 5,895 s each on 4 vCPUs (AMD EPYC, Intel Xeon).", "r²SCAN+rVV10 relaxation in VASP, 6 runs (95 to 103 atoms): 195 to 405 s each on 16 vCPUs (AMD EPYC, Intel Xeon).", "r²SCAN response to a field in VASP, 4 runs (95 to 103 atoms): 666 to 1,210 s each on 16 vCPUs (AMD EPYC, Intel Xeon).", "r²SCAN response to a field in VASP (again, by damped steps, as the Born charges had missed their sum rule) (100 atoms): 2,401 s on 16 vCPUs (AMD EPYC).", "r²SCAN+rVV10 force constants in VASP, 4 runs (95 to 103 atoms): 351 to 757 s each on 16 vCPUs (AMD EPYC, Intel Xeon).", "r²SCAN+rVV10 elastic constants in VASP, 6 runs (95 to 103 atoms): 593 to 1,527 s each on 16 vCPUs (AMD EPYC, Intel Xeon).", "HSE06 levels in VASP, 4 runs (95 to 103 atoms): 109 to 154 s each on 16 vCPUs (AMD EPYC, Intel Xeon).", "r²SCAN optical spectrum in VASP, 4 runs (95 to 103 atoms): 278 to 721 s each on 16 vCPUs (AMD EPYC, Intel Xeon)."]}